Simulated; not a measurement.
{"formula": "Sr2Pd5Ga3", "space_group": "Ibam", "property": "plasma frequency and Fermi velocity", "method": {"name": "r²SCAN", "program": "The DFT code and BoltzTraP2 26.3.1", "known_error": "In our tests on 28 metals, its plasma frequencies missed the measured ones by 13% in the median and were mostly too high, most of all in the magnets Fe and FeSn, at 1.7 and 2.6 times the measured."}, "notes": ["BoltzTraP2 interpolated the bands from 1718 irreducible k-points. The sums over the Fermi surface are at 300 K, without spin–orbit coupling. The plasma frequency is Drude's, unscreened. All electrons are taken to have one mean free path λ, which isn't calculated. Correlations that make electrons heavier are left out."], "values": {"plasma_frequency_eV": 3.25, "rms_fermi_velocity_1e5_m_per_s": 4.37, "resistivity_times_mean_free_path_1e-16_ohm_m2": 22.2, "lowest_plasma_frequency_eV": 2.54, "highest_plasma_frequency_eV": 3.77, "resistivity_times_mean_free_path_along_best_axis_1e-16_ohm_m2": 17.6, "resistivity_times_mean_free_path_along_worst_axis_1e-16_ohm_m2": 34.6}, "structure": {"cell": {"a": 9.982, "b": 13.031, "c": 6.131}, "sites": [["Sr", "8j", 0.2428, 0.3656, 0], ["Pd", "4a", 0, 0, 0.25], ["Pd", "8g", 0, 0.2273, 0.25], ["Pd", "8j", 0.1191, 0.6211, 0], ["Ga", "4b", 0.5, 0, 0.25], ["Ga", "8j", 0.1316, 0.1145, 0]], "relaxed_in": "r²SCAN", "starting_structure": "a calculated one from the Alexandria database"}, "ground_state": {"method": "r²SCAN", "program": "dft", "energy_above_hull_meV_per_atom": 73, "magnetic_order": "none"}, "notes_on_the_results": {"notes": ["The plasma frequency is 3.77 eV along b, 3.32 along c and 2.54 along a, with a root mean square of 3.25. On their own k-mesh, these sums have 0.42 states per eV and atom at the Fermi level.", "The resistivity times λ is 17.6 × 10⁻¹⁶ Ω m² along b, 20.3 along c and 34.6 along a, with a harmonic mean of 22.2."]}, "run_times": {"this_property": ["r²SCAN single point with band energies, 12 runs (20 atoms, 135 k-points): from 35 s (bands at 38 k-points) to 3.4 min (bands at 320 k-points) on 16 vCPUs (Intel Xeon), summing to 25 min.", "BoltzTraP2, band interpolation and Boltzmann transport, 5 runs (20 atoms, 7 bands): from 3 s (38 irreducible k-points) to 14 s (1,718 irreducible k-points) on 4 vCPUs (AMD EPYC), summing to 29 s.", "Together these used 6.6 vCPU-hours."]}}